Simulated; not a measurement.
{"formula": "CsCaF3", "space_group": "Pm-3m", "property": "point defect", "of": {"defect": "Cs on Ca's site"}, "method": {"name": "r²SCAN supercell at one k-point, searched from several starting structures in PBEsol, corrected for its size, and set against HSE06's band edges", "program": "VASP 6.6.1, with our DFT code for the band edges and the permittivity, and pydefect 0.10.1 for the correction"}, "notes": ["Each charge's spin was chosen at a k-point that splits degenerate levels, and in PBEsol unless another came close there, so a higher one may be the true one. Only the nearest neighbours are listed, so longer bonds may be left out.", "The remaining notes are on the crystal's structure and ground state.", "The gap of a halide in r²SCAN is typically 25 to 35% too narrow, by our tests."], "caution": "Some of these results are doubtful; see the notes after them.", "values": {"stable_charges": null, "transition_levels": null, "formation_energy_with_fermi_level_at_valence_band_top_eV": null, "formation_energy_with_fermi_level_in_mid_gap_eV": null}, "structure": {"cell": {"a": 4.517}, "sites": [["Cs", "1a", 0, 0, 0], ["Ca", "1b", 0.5, 0.5, 0.5], ["F", "3c", 0, 0.5, 0.5]], "relaxed_in": "r²SCAN", "starting_structure": "a calculated one from the Materials Project"}, "ground_state": {"method": "r²SCAN", "program": "our DFT code", "energy_above_hull_meV_per_atom": 0, "magnetic_order": "none"}, "notes_on_the_results": {"notes": ["Charges from +3 to −1 were calculated, in a supercell of 50 atoms whose images lie 10.1 Å apart. There, at one mean-value k-point, away from Γ, VASP relaxed 20 defect structures with PBEsol, and then, with r²SCAN, the best at each charge that the defect held. A relaxation stops, often at its first step in the second functional, once it is predicted to gain under 4 meV more in the first or 8 meV in the second, and that gain is counted. One that runs out of steps may have up to 50 meV left. The size correction (after Kumagai and Oba) uses a static permittivity of 8.1.", "The band edges are HSE06's, by our DFT code, 9.2 eV apart. Aligned by the mean electrostatic potential, HSE06's valence-band top lies 1.04 eV below r²SCAN's, and its conduction-band bottom 0.16 eV above r²SCAN's, whose gap is 8.04 eV with the supercell's settings. Unless it is said below, a deep level stays put while those edges move, so its depth changes by that edge's shift.", "The defect's levels aren't settled, since at a charge of +2 a run didn't finish or didn't settle.", "The study goes on without counting those runs of the defect, so none of the numbers below is settled. As the Fermi level rises through the gap, the defect's charge goes from +1 to 0, then −1. (+1/0) isn't settled: it comes out 0.80 eV above the valence-band top and 8.44 eV below the conduction-band bottom, but would move towards the trapped hole's level by as much as that one is too deep. The crossing (+1/−1) doesn't depend on that, and lies 1.77 eV above the valence-band top. (0/−1) lies 2.75 eV above the valence-band top and 6.49 eV below the conduction-band bottom: its hole traps itself on and around one Cs (one with 6 F neighbours). That comes from the closed shell's own orbital, counted from the band edge, which avoids the self-interaction that spreads such a carrier. This level moves with that edge, so HSE06's shift is no part of its depth. A missing state could only deepen the acceptor level.", "At a charge of −1, it has 6 F at 2.59 to 2.61 Å, where Ca had 6 F at 2.26 Å. At a charge of +1, with two unpaired electrons and 93% of the atoms' spin on one Cs and six F, it has 6 F at 2.44 Å, where Ca had 6 F at 2.26 Å. At a charge of 0 the defect has the trapped hole. 33% of its orbital is on one Cs, with 59% in all on two F nearby. The Cs's 6 bonds to F, of 2.59 to 2.61 Å, shorten by between 0.01 and 0.21 Å.", "Formation energy, not settled: 0.43 eV with the Fermi level in mid-gap (1.51 eV at the valence-band top and −4.19 eV at the conduction-band bottom), under the conditions of growth that favour the defect most, with chemical potentials, counted from the elements at 0 K, of −4.66 eV for Cs and −10.77 eV for Ca, in equilibrium with F₂ gas at 1000 K and 1 bar and solid Cs₃Ca₂F₇ from OQMD. Under the conditions that favour it least, it costs 5.31 eV more. Where the energy is below zero, the defect would form until it had moved the Fermi level.", "At a charge of 0 the defect can capture an electron from the conduction-band bottom, which frees 6.49 eV. Its luminescence isn't settled, since its levels aren't, so these numbers are only for information. The atoms then move, by 4.7 amu^½ Å in mass-weighted distance, and give 1.48 eV to phonons, so the emission peaks at 5.01 eV. Of that relaxation, 0.62 eV is the correction for the cell's size, mostly for the ions' polarisation beyond it. The motion and its forces are only those within the cell. By the forces that set off that motion, the phonons' mean energy is 53 meV, and so the Huang–Rhys factor is 28. That makes the band 0.66 eV wide at half its height in the cold, and 0.75 eV at 300 K. The two states' parabolas cross 4.2 eV up, which is the classical barrier to capture without light. Any error in HSE06's gap passes into these energies.", "At a charge of +2 at least one starting structure didn't settle, or rearranged the whole cell, and is left out.", "These further numbers aren't settled. A state at a charge of +2 isn't counted, since this method can't put a further, loosely held hole on the same footing as the trapped first one. If it is counted, then by r²SCAN's own states, at +3, +2, +1, 0 and −1, without the trapped one, (+2/+1) lies 0.61 eV above the valence-band top."], "on_the_method": {"known_error": "This sort of defect wasn't checked systematically, but donors' levels deeper than 0.1 eV were 0.4 eV from measured ones on average, and anion vacancies' 0.6 eV; formation energies were 0.5 eV off for Schottky and Frenkel pairs, nearly all in halides, and a like calculation of neutral oxygen vacancies was 0.8 eV off."}}, "run_times": {"this_property": ["Our DFT code, r²SCAN single point (5 atoms, 5×5×5 k-mesh): 4 s on 4 vCPUs (Intel Xeon).", "Our DFT code, HSE06 single point with band energies (5 atoms, 54 k-points, bands at 1 k-point): 6 s on 16 vCPUs (AMD EPYC).", "Our DFT code, r²SCAN single point with band energies (5 atoms, 256 k-points, bands at 4 k-points): 5 s on 4 vCPUs (Intel Xeon).", "Our DFT code, r²SCAN DFPT Γ-point phonons, permittivity and Born charges with their ground state (5 atoms, 5×5×5 k-mesh, further k-points of its own for the field's response): 15 s on 4 vCPUs (AMD EPYC).", "pydefect, finite-size charge corrections, 28 runs: 1 to 4 s each on 4 vCPUs, summing to 60 s.", "Its runs, timed or not, include those on the perfect crystal, and any on an element, but not those behind its hull of competing phases."]}}